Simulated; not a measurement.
{"material": "amorphous Al₀.₇Sc₀.₃O₁.₂₉N₀.₁₄ on Ga₂AsP", "family": "amorphous insulators on silicon, germanium and other cubic channels", "design": {"channel": "Ga2AsP", "host": "Al", "guest": "Sc", "share": 0.3, "nitrogen": 0.1}, "what": "one cell of amorphous Al₀.₇Sc₀.₃O₁.₂₉N₀.₁₄", "formula": "Al34Sc15N7O63", "method": "Quenched from the melt with the learned potential PET-MAD, which also gave the vibrations, and relaxed with its cell in r²SCAN (our DFT code). The gap with vibrations is from one snapshot, so its difference from the gap at rest is noisy. A gap is at Γ. It passes over one filled level for every 20 anions, and up to as many empty ones that are spread over fewer than ten atoms. Our DFT code is version 0.2.0, and VASP is version 6.6.1, in our patched build r10. PET-MAD gives forces in two ways, as the gradient of its energy and by a quicker direct prediction, which needn't agree with it. This cell was quenched with the gradient, and the glasses in the method's own check against measurements with the direct forces. The optical permittivity is from r²SCAN in VASP.", "check_against_measurements": {"summary": "This method failed its check, against internal photoemission from one group on 12 channels and photoemission from seven groups on silicon. Between channels, a change in the insulator's conduction edge over the channel's valence edge was 0.68 eV off (root mean square), where 0.5 was allowed and predicting no change gives 0.70. A change of insulator was 0.69 eV off for electrons, against 0.64, and 0.87 for holes, against 0.92. Without silica, both were about twice as far off as predicting no change. Against internal photoemission, the conduction edges of insulators other than silica lay 0.5 eV too low on silicon, on average, and 0.5 eV too high on germanium. Barriers for holes were 0.7 eV too high on average, and Al₂O₃'s and HfO₂'s on silicon 0.9 to 2.3 eV too high. Nine of the alloy channels weren't compared, SiGe among them. The channel's gap, which the barrier for electrons subtracts, is unchecked, as are the density, the permittivity and the bonds.", "properties": {}}, "caveats": ["By our own rule, a cell is partly crystallised if its cations' strongest Bragg peak is over half a perfect crystal's. Glassy ones have 0.15 to 0.4 of it, and some lie between.", "The hybrid's gaps of these glasses can miss those of real films by about 2 eV either way. Silica's is 9.9 eV against a measured 8.9 (Afanas'ev and Stesmans, 2000)."], "quench_ps": 13.8, "partly_crystallised": false, "density_g_cm3": 3.328, "optical_permittivity_zz": 3.429, "gap_ev": {"r2scan": 4.021, "hse06": 5.091, "dielectric_dependent_pbe0": 6.222, "dielectric_dependent_pbe0_with_vibrations": 5.939}, "cations": {"Al": {"anions_around": 4.412, "median_bond_angstrom": 1.817}, "Sc": {"anions_around": 6.2, "median_bond_angstrom": 2.144}}, "largest_force_left_ev_angstrom": 0.047, "structure_from_learned_potential": {"lattice_angstrom": [[11.067, 0.0, 0.0], [0.0, 11.067, 0.0], [0.0, 0.0, 11.067]], "sites_fractional": [["O", 0.4625, 0.9938, 0.8354], ["Al", 0.3981, 0.9395, 0.5336], ["O", 0.546, 0.5252, 0.1339], ["O", 0.3461, 0.6758, 0.8007], ["Al", 0.7007, 0.5685, 0.1111], ["O", 0.0694, 0.7481, 0.9642], ["Al", 0.8655, 0.1326, 0.5413], ["Sc", 0.0602, 0.1783, 0.9818], ["O", 0.8626, 0.2628, 0.4452], ["Al", 0.257, 0.3112, 0.7829], ["O", 0.8054, 0.5195, 0.4045], ["O", 0.4635, 0.3283, 0.6387], ["N", 0.6779, 0.7132, 0.2052], ["Sc", 0.6982, 0.3506, 0.3837], ["O", 0.0831, 0.9974, 0.0296], ["O", 0.0441, 0.4385, 0.291], ["O", 0.2677, 0.1052, 0.9686], ["O", 0.7184, 0.3618, 0.995], ["Al", 0.1042, 0.1263, 0.7087], ["Al", 0.9371, 0.6493, 0.9822], ["O", 0.501, 0.4705, 0.85], ["O", 0.4592, 0.0855, 0.5446], ["O", 0.6878, 0.6648, 0.521], ["O", 0.9752, 0.8115, 0.5526], ["O", 0.1038, 0.2544, 0.8179], ["Al", 0.9202, 0.5428, 0.2638], ["Sc", 0.5456, 0.3007, 0.9411], ["O", 0.2681, 0.5874, 0.9911], ["Al", 0.4788, 0.3953, 0.2047], ["Al", 0.3985, 0.9478, 0.2162], ["O", 0.0179, 0.168, 0.585], ["Al", 0.3501, 0.1059, 0.8284], ["O", 0.8759, 0.3318, 0.7689], ["Al", 0.5824, 0.8626, 0.3548], ["Al", 0.7504, 0.6777, 0.3665], ["O", 0.5152, 0.8376, 0.5024], ["O", 0.2703, 0.8553, 0.9017], ["Al", 0.2008, 0.708, 0.8841], ["O", 0.0605, 0.412, 0.5356], ["Sc", 0.0486, 0.7808, 0.1727], ["O", 0.9697, 0.5301, 0.8728], ["O", 0.1783, 0.6585, 0.2708], ["O", 0.6366, 0.1964, 0.454], ["Sc", 0.1961, 0.5037, 0.1356], ["O", 0.3279, 0.8812, 0.6617], ["Sc", 0.1355, 0.5452, 0.426], ["O", 0.4171, 0.9401, 0.061], ["Al", 0.8081, 0.1906, 0.8032], ["N", 0.7707, 0.6176, 0.9746], ["Al", 0.8027, 0.3189, 0.1179], ["Al", 0.0217, 0.2789, 0.4619], ["O", 0.5533, 0.7876, 0.7453], ["O", 0.6877, 0.5628, 0.7335], ["O", 0.2255, 0.8817, 0.1869], ["N", 0.0652, 0.1829, 0.3299], ["Al", 0.2466, 0.951, 0.0296], ["Al", 0.3683, 0.2145, 0.5782], ["O", 0.9986, 0.5943, 0.1254], ["O", 0.5345, 0.4407, 0.3627], ["O", 0.3875, 0.2578, 0.8561], ["O", 0.9173, 0.6983, 0.325], ["O", 0.3056, 0.0972, 0.2077], ["Al", 0.4981, 0.1555, 0.3822], ["Sc", 0.6221, 0.2219, 0.6283], ["O", 0.6517, 0.2334, 0.8091], ["N", 0.4347, 0.7818, 0.274], ["O", 0.0084, 0.9194, 0.296], ["Sc", 0.0221, 0.4327, 0.7261], ["Sc", 0.6902, 0.7397, 0.8625], ["O", 0.078, 0.9733, 0.7431], ["Al", 0.5624, 0.7186, 0.6013], ["Al", 0.4175, 0.5879, 0.9205], ["Al", 0.0661, 0.2956, 0.2123], ["N", 0.265, 0.1595, 0.6889], ["O", 0.3285, 0.4477, 0.2567], ["O", 0.9048, 0.1013, 0.8935], ["Sc", 0.2909, 0.5948, 0.6414], ["O", 0.7557, 0.9987, 0.1845], ["O", 0.9438, 0.2496, 0.1131], ["Al", 0.7495, 0.8513, 0.1193], ["Al", 0.513, 0.692, 0.1551], ["O", 0.5015, 0.7012, 0.9927], ["Al", 0.3847, 0.4126, 0.405], ["Sc", 0.1507, 0.853, 0.6127], ["O", 0.8952, 0.8192, 0.0665], ["O", 0.7411, 0.8386, 0.3899], ["O", 0.119, 0.7086, 0.726], ["Sc", 0.7893, 0.4708, 0.8597], ["O", 0.8687, 0.7863, 0.8015], ["N", 0.1707, 0.3116, 0.09], ["O", 0.776, 0.1171, 0.6644], ["O", 0.2161, 0.4561, 0.7411], ["O", 0.9122, 0.5716, 0.6385], ["O", 0.6759, 0.4001, 0.5826], ["O", 0.5853, 0.1261, 0.0348], ["O", 0.8687, 0.0184, 0.4396], ["Al", 0.4034, 0.8374, 0.7992], ["Al", 0.28, 0.7648, 0.343], ["Al", 0.3057, 0.2159, 0.0924], ["Al", 0.9025, 0.862, 0.4135], ["O", 0.2711, 0.9251, 0.4273], ["O", 0.7507, 0.2224, 0.2312], ["O", 0.2823, 0.4804, 0.4977], ["O", 0.3655, 0.2528, 0.425], ["N", 0.5313, 0.0123, 0.2978], ["O", 0.4712, 0.5869, 0.6126], ["O", 0.6659, 0.8832, 0.9815], ["Al", 0.5435, 0.9858, 0.9761], ["Al", 0.55, 0.4679, 0.6894], ["O", 0.5339, 0.2448, 0.2496], ["O", 0.4216, 0.3236, 0.073], ["Al", 0.7676, 0.5359, 0.577], ["Sc", 0.9697, 0.9198, 0.9053], ["Al", 0.6292, 0.1144, 0.1908], ["Al", 0.954, 0.7166, 0.6857], ["Sc", 0.8859, 0.0974, 0.2791], ["Sc", 0.1649, 0.0281, 0.3057], ["O", 0.7978, 0.4625, 0.1906], ["O", 0.2219, 0.7053, 0.4961]]}, "structure_after_r2scan": {"lattice_angstrom": [[11.175, 0.134, -0.105], [0.134, 10.781, 0.134], [-0.105, 0.134, 11.175]], "sites_fractional": [["O", 0.461, 0.9918, 0.8395], ["Al", 0.3972, 0.9378, 0.5351], ["O", 0.5508, 0.5235, 0.1311], ["O", 0.3452, 0.6733, 0.7991], ["Al", 0.7018, 0.5692, 0.1059], ["O", 0.0715, 0.7474, 0.9611], ["Al", 0.866, 0.1304, 0.5415], ["Sc", 0.0606, 0.1791, 0.9843], ["O", 0.8624, 0.2612, 0.4401], ["Al", 0.2548, 0.3135, 0.783], ["O", 0.8021, 0.5128, 0.4039], ["O", 0.4641, 0.3256, 0.6411], ["N", 0.6811, 0.7126, 0.2008], ["Sc", 0.6938, 0.3497, 0.3853], ["O", 0.0865, 0.9923, 0.0334], ["O", 0.0444, 0.4364, 0.297], ["O", 0.2648, 0.107, 0.9689], ["O", 0.7199, 0.3597, 0.9943], ["Al", 0.1042, 0.1305, 0.71], ["Al", 0.9384, 0.651, 0.9813], ["O", 0.5064, 0.4708, 0.8496], ["O", 0.4603, 0.0845, 0.5505], ["O", 0.6821, 0.6594, 0.5157], ["O", 0.9766, 0.8104, 0.5515], ["O", 0.1034, 0.2574, 0.8186], ["Al", 0.9224, 0.5426, 0.2597], ["Sc", 0.546, 0.2982, 0.9419], ["O", 0.271, 0.584, 0.9891], ["Al", 0.4778, 0.3973, 0.2026], ["Al", 0.401, 0.9505, 0.2206], ["O", 0.016, 0.1681, 0.5853], ["Al", 0.3468, 0.1052, 0.8308], ["O", 0.8749, 0.3337, 0.7672], ["Al", 0.581, 0.8582, 0.3605], ["Al", 0.7492, 0.6727, 0.3651], ["O", 0.5154, 0.8363, 0.5055], ["O", 0.2714, 0.8553, 0.902], ["Al", 0.2015, 0.7064, 0.8814], ["O", 0.0566, 0.4159, 0.5376], ["Sc", 0.0525, 0.787, 0.1676], ["O", 0.9684, 0.5318, 0.8724], ["O", 0.1777, 0.6586, 0.2728], ["O", 0.6381, 0.1904, 0.4569], ["Sc", 0.1957, 0.5074, 0.1347], ["O", 0.3246, 0.8817, 0.6612], ["Sc", 0.1256, 0.5543, 0.4301], ["O", 0.4175, 0.939, 0.0668], ["Al", 0.8079, 0.1911, 0.8016], ["N", 0.7724, 0.6208, 0.9716], ["Al", 0.8039, 0.3172, 0.119], ["Al", 0.0191, 0.283, 0.4604], ["O", 0.551, 0.7867, 0.7442], ["O", 0.686, 0.5641, 0.7294], ["O", 0.2281, 0.8771, 0.188], ["N", 0.0674, 0.1816, 0.3349], ["Al", 0.2503, 0.9476, 0.0308], ["Al", 0.3662, 0.2173, 0.5789], ["O", 0.0024, 0.5951, 0.1253], ["O", 0.531, 0.4452, 0.362], ["O", 0.3859, 0.2588, 0.8574], ["O", 0.9191, 0.6933, 0.3297], ["O", 0.3053, 0.0988, 0.206], ["Al", 0.4994, 0.1555, 0.3844], ["Sc", 0.6165, 0.2078, 0.6294], ["O", 0.6524, 0.233, 0.8081], ["N", 0.439, 0.7777, 0.2774], ["O", 0.008, 0.9187, 0.2936], ["Sc", 0.02, 0.4347, 0.727], ["Sc", 0.6946, 0.7486, 0.8575], ["O", 0.0782, 0.9748, 0.7474], ["Al", 0.565, 0.7129, 0.6044], ["Al", 0.4198, 0.5862, 0.9219], ["Al", 0.067, 0.295, 0.2145], ["N", 0.2633, 0.1628, 0.6893], ["O", 0.33, 0.4505, 0.2508], ["O", 0.9071, 0.1035, 0.8966], ["Sc", 0.2936, 0.5951, 0.6373], ["O", 0.7579, 0.9986, 0.1858], ["O", 0.9443, 0.2429, 0.1203], ["Al", 0.753, 0.8517, 0.118], ["Al", 0.5147, 0.6948, 0.1538], ["O", 0.4965, 0.7057, 0.9921], ["Al", 0.3827, 0.4193, 0.4006], ["Sc", 0.1469, 0.8558, 0.6154], ["O", 0.8969, 0.8193, 0.0623], ["O", 0.741, 0.836, 0.3895], ["O", 0.1164, 0.7096, 0.7271], ["Sc", 0.7886, 0.4717, 0.8595], ["O", 0.8694, 0.7922, 0.7988], ["N", 0.1657, 0.3138, 0.0907], ["O", 0.7803, 0.1148, 0.6653], ["O", 0.2127, 0.4611, 0.7379], ["O", 0.9063, 0.5738, 0.6385], ["O", 0.6747, 0.3936, 0.5849], ["O", 0.5812, 0.1251, 0.0391], ["O", 0.8698, 0.0153, 0.4405], ["Al", 0.4028, 0.8346, 0.8], ["Al", 0.2826, 0.7648, 0.3387], ["Al", 0.3049, 0.2199, 0.0901], ["Al", 0.9029, 0.8564, 0.41], ["O", 0.2802, 0.9303, 0.42], ["O", 0.7472, 0.2248, 0.2323], ["O", 0.2781, 0.4824, 0.4922], ["O", 0.3683, 0.2551, 0.4253], ["N", 0.5333, 0.0121, 0.3001], ["O", 0.47, 0.5844, 0.6121], ["O", 0.6672, 0.885, 0.9811], ["Al", 0.5398, 0.9835, 0.9806], ["Al", 0.552, 0.4616, 0.69], ["O", 0.5344, 0.2465, 0.2517], ["O", 0.4196, 0.3272, 0.0705], ["Al", 0.7657, 0.5299, 0.5764], ["Sc", 0.9728, 0.9205, 0.9033], ["Al", 0.6292, 0.1137, 0.1943], ["Al", 0.9521, 0.7187, 0.6858], ["Sc", 0.8869, 0.0998, 0.282], ["Sc", 0.1659, 0.0279, 0.3014], ["O", 0.8049, 0.4644, 0.1852], ["O", 0.2188, 0.7124, 0.4958]]}, "run_times": ["r²SCAN and HSE06 on the channel's crystal in our DFT code (8 atoms): 49 s on 16 vCPUs (AMD EPYC).", "melt and quench of the insulator on the channel with PET-MAD, 10 runs (245 atoms): 1,205 to 2,861 s each on 16 vCPUs (AMD EPYC).", "r²SCAN relaxation of the stack in our DFT code, 10 runs (245 atoms): 169 to 344 s each on 16 vCPUs (AMD EPYC, Intel Xeon).", "melt, quench and vibrations of the glass with PET-MAD, on its energy's gradient, 6 runs (119 atoms): 4,510 to 4,880 s each on 4 vCPUs (Intel Xeon).", "r²SCAN relaxation of the glass in our DFT code, 6 runs (119 atoms): 80 to 255 s each on 16 vCPUs (AMD EPYC).", "levels of the glass in our DFT code, once with HSE06 and twice with dielectric-dependent PBE0, 6 runs (119 atoms): 183 to 265 s each on 16 vCPUs (AMD EPYC)."]}